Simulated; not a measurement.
{"formula": "Ca2BiO4", "space_group": "Fd-3m", "property": "surface energy and band edges", "of": {"face": "(3 1 1)", "termination": "O (out of 4 O), with half a plane of Ca at 0.68 Å, 3 O (out of 4 O) at 1.40 Å and Bi at 1.76 Å beneath it as cut"}, "method": {"name": "r²SCAN on a slab, with HSE06 for the band edges that are marked so", "program": "dft", "known_error": "Magnets with a gap are untested, and on ten faces of other crystals ionisation energies were on average 0.8 eV too low in r²SCAN and 0.4 eV off in HSE06, and up to 1.7 and 1.1 too low."}, "notes": ["The slab was started in the crystal's magnetic order, and no other was tried at the face.", "The band edges are the crystal's own, and leave out the face's states in the gap.", "The cut isn't flat, but goes round some atoms.", "The cut breaks 9.2 Ca–O (2.35 Å) and 5.3 Bi–O (2.14 Å) bonds per nm², for the two new faces together.", "The slab's atoms weren't shaken in DFT, so any distortion that orders the orbitals at the face may have been missed. In our tests with a U on six faces whose ions have a choice of orbitals, shaking lowered two surface energies, by 12 and 23%.", "The slab is bare and stoichiometric. A learned potential (PET-OMat) chose its cut and starting positions, from which r²SCAN relaxed it, with its middle held. A reconstruction may have been missed.", "The remaining notes are on the crystal's structure and ground state.", "r²SCAN can choose the wrong magnetic order, or give one to a crystal that really has none."], "caution": "Some of these results are doubtful; see the notes after them.", "structure": {"origin_choice": 2, "cell": {"a": 9.554}, "sites": [["Ca", "16c", 0, 0, 0], ["Bi", "8b", 0.375, 0.375, 0.375], ["O", "32e", 0.2454, 0.2454, 0.2454]], "relaxed_in": "r²SCAN", "starting_structure": "a calculated one from the Open Quantum Materials Database", "slab": {"atoms": 168, "thickness_A": 17.3, "surface_cell": {"a": 11.7, "b": 13.51, "gamma": 106.8}}}, "values": {"surface_energy_J_per_m2": 0.72, "ionisation_energy_eV": 4.36, "electron_affinity_eV": 4.06, "ionisation_energy_hse06_eV": 4.85, "electron_affinity_hse06_eV": 3.82, "gap_at_face_eV": 0.14, "filled_surface_states_above_valence_top_eV": 0.15, "tensile_surface_stress_averaged_over_directions_N_per_m": 0.2, "outer_atoms_move_out_from_slab_middle_A": {"O": 0.03}}, "ground_state": {"method": "r²SCAN", "program": "dft", "energy_above_hull_meV_per_atom": 77, "magnetic_order": "antiferromagnetic"}, "notes_on_the_results": {"notes": ["Those differ slightly, which adds to the error of any difference between the runs, and can by itself fail a check.", "Relaxing forms new O–O bonds of 1.33 Å.", "It moves O atoms by up to 1.0 Å, so the values are of a face that has rearranged, and may no longer end as it was cut.", "The values leave out spin–orbit coupling, which takes the crystal's gap from 0.30 to 0.30 eV, and can move both band edges.", "The remaining notes are on the crystal's structure and ground state.", "Another structure of this formula, one from Alexandria in space group Pbam, lies 35 meV per atom below the crystal.", "In r²SCAN, a gap as narrow as this crystal's is often half the real one, or less.", "By the formula's charges, its Bi has a partly filled s shell, so in the real crystal those ions may split into two valences, and have no moments. In our tests the lowest forms of BaBiO₃, SrBiO₃ and BiO₂ had two Bi sites and no moments."]}, "run_times": {"this_property": ["The learned potential PET-OMat, first guess at the structure, which DFT may not use (28 atoms): 9 s on 4 vCPUs (AMD EPYC).", "The learned potential PET-OMat, screening and relaxations of candidate slabs, 4 runs: from 1.9 min (at most 96 atoms, 1 face) to 6.7 min (at most 200 atoms, 3 faces) on 16 vCPUs (AMD EPYC), summing to 16 min.", "r²SCAN relaxation in a fixed cell, 2 runs (spin-polarised, cell with vacuum): 33 min (56 atoms, 8 k-points, 8 steps) and 1.9 h (112 atoms, 4 k-points, 14 steps) on 16 vCPUs (Intel Xeon).", "r²SCAN single point, 17 runs: from 13 s (28 atoms, 105 k-points, spin-polarised) to 18 min (84 atoms, 40 k-points, spin-polarised, cell with vacuum) on 16 vCPUs, summing to 49 min.", "r²SCAN single point (28 atoms, 105 k-points): 65 s on 4 vCPUs (Intel Xeon).", "r²SCAN relaxation in a fixed cell, 7 runs (spin-polarised, cell with vacuum): from 74 s (56 atoms, 8 k-points, 6 steps) to 18 min (168 atoms, 4 k-points, 9 steps) on 16 vCPUs, summing to 39 min.", "r²SCAN single point with band energies, 5 runs (spin-polarised): from 11 s (28 atoms, 75 k-points, bands at 1 k-point) to 8.5 min (84 atoms, 15 k-points, bands at 17 k-points, cell with vacuum) on 16 vCPUs, summing to 31 min.", "r²SCAN single point with band energies (28 atoms, 3×3×3 k-mesh, bands at 1 k-point, spin-polarised): 36 s on 4 vCPUs (Intel Xeon).", "HSE06 single point with band energies (28 atoms, 3×3×3 k-mesh, bands at 4 k-points, spin-polarised): 2.1 min on 16 vCPUs (Intel Xeon).", "HSE06 single point, 4 runs (cell with vacuum): from 94 s (56 atoms, 6 k-points) to 35 min (112 atoms, 4 k-points, spin-polarised) on 16 vCPUs, summing to 54 min.", "r²SCAN single point (84 atoms, 15 k-points, spin-polarised, cell with vacuum): 38 min on 16 vCPUs (AMD EPYC).", "Together these used 100 vCPU-hours.", "These runs were for 4 cuts of its faces together."]}}